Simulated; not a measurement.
{"formula": "C12H4F4I2N2", "space_group": "P-1", "property": "orbital make-up of the electronic states", "method": {"name": "r²SCAN+rVV10, with Löwdin's projections of the states", "program": "our DFT code", "known_error": "In our tests on 61 crystals, our DFT code and VASP agreed within 0.05 eV on a centre and 1 point on a share nine times in ten, but another choice of orbitals often changes a share by 10 to 60% of itself, and typically moves a centre by 0.1 eV, or by 0.3 for an early metal's d and 0.7 for a metal's p."}, "notes": ["Our DFT code projects the states on free atoms' orbitals, made orthogonal by Löwdin's method, and our own script averages over energy, so counts and shares are approximate.", "A shell's centre is the mean energy of the middle 80% of its filled states, over all its element's atoms, and its marks are the means around their 10% and 90% points. Its count includes its share of the bonds, so a formally empty shell has one too.", "Energies are from the valence-band top, and states are counted down to −12 eV. A shell may have gaps between its marks, so its centre is a mean and needn't be a level. Weight in a distant band can pull a mark far out, and the centre too.", "The shares of the highest filled and the lowest empty state are means over any states that are degenerate with them. Those within 0.3 eV can differ, since a flatter band nearby can outweigh that state.", "The rest of the states lies in shells that aren't named, such as most elements' outer s, or in no orbital, as between the atoms.", "These states are calculated without spin–orbit coupling, which would split I 5p.", "The remaining notes are on the crystal's structure and ground state.", "In a crystal of molecules, the gap in r²SCAN+rVV10 was typically 35 to 45% narrower than by G₀W₀ in our tests."], "caution": "Some of these results are doubtful; see the notes after them.", "structure": {"cell": {"a": 4.268, "b": 6.094, "c": 25.533, "alpha": 87.23, "beta": 87.86, "gamma": 81.15}, "sites": [["C", "2i", 0.0069, 0.1337, 0.1818], ["C", "2i", 0.0279, 0.8687, 0.249], ["C", "2i", 0.0613, 0.0659, 0.4487], ["C", "2i", 0.0933, 0.1172, 0.5416], ["C", "2i", 0.1544, 0.1805, 0.4896], ["C", "2i", 0.1717, 0.2667, 0.2095], ["C", "2i", 0.196, 0.9876, 0.2801], ["C", "2i", 0.268, 0.1911, 0.2597], ["C", "2i", 0.3525, 0.3138, 0.0038], ["C", "2i", 0.4074, 0.4076, 0.9543], ["C", "2i", 0.4376, 0.324, 0.2892], ["C", "2i", 0.4455, 0.4042, 0.0484], ["H", "2i", 0.0386, 0.2883, 0.7362], ["H", "2i", 0.071, 0.8147, 0.8575], ["H", "2i", 0.2255, 0.4231, 0.1922], ["H", "2i", 0.2661, 0.9248, 0.3189], ["N", "2i", 0.0644, 0.061, 0.7991], ["N", "2i", 0.4247, 0.5629, 0.6884], ["I", "2i", 0.2215, 0.2985, 0.602], ["I", "2i", 0.2798, 0.2701, 0.8861], ["F", "2i", 0.1254, 0.135, 0.3996], ["F", "2i", 0.2059, 0.1355, 0.0096], ["F", "2i", 0.308, 0.3523, 0.4782], ["F", "2i", 0.3889, 0.3047, 0.0949]], "relaxed_in": "r²SCAN+rVV10", "starting_structure": "a measured one from the Crystallography Open Database"}, "values": {"filled_shells": {"C 2p": {"electrons_per_atom": 2.5, "centre_eV": -5.45, "lower_mark_eV": -9.9, "upper_mark_eV": -1.3}, "H 1s": {"electrons_per_atom": 0.7, "centre_eV": -6.35, "lower_mark_eV": -10.3, "upper_mark_eV": -3.6}, "N 2p": {"electrons_per_atom": 3.5, "centre_eV": -3.92, "lower_mark_eV": -8.1, "upper_mark_eV": -1.4}, "I 5p": {"electrons_per_atom": 4.8, "centre_eV": -1.6, "lower_mark_eV": -4.7, "upper_mark_eV": -0.4}, "F 2p": {"electrons_per_atom": 5.2, "centre_eV": -6.26, "lower_mark_eV": -9.5, "upper_mark_eV": -3.5}}, "shares_within_0.3_eV_of_the_valence_band_top_percent": {"I 5p": 53, "C 2p": 39, "F 2p": 7, "the rest": 1}, "shares_within_0.3_eV_of_the_conduction_band_bottom_percent": {"C 2p": 58, "N 2p": 37, "I 5p": 1, "the rest": 4}, "shares_of_the_highest_filled_state_percent": {"I 5p": 69, "C 2p": 26, "F 2p": 5}, "shares_of_the_lowest_empty_state_percent": {"C 2p": 57, "N 2p": 39, "the rest": 3}}, "ground_state": {"method": "r²SCAN+rVV10", "program": "our DFT code", "energy_above_hull_meV_per_atom": 383, "magnetic_order": "none"}, "notes_on_the_results": {"notes": ["What a shell has below the lowest energy that is counted, as in the 2s bands of N, O and F, is left out, so its count can be short. That limit may run through a band here, so the marks and centres of H 1s may depend on it.", "The remaining notes are on the crystal's structure and ground state.", "Its volume ends 6% smaller than in the measured structure from which it began. The calculation leaves out thermal and zero-point expansion."]}, "run_times": {"this_property": ["Our DFT code, r²SCAN+rVV10 single point with density of states (48 atoms, 72 k-points, 351-point k-mesh for the density of states): 5.2 min on 16 vCPUs (Intel Xeon)."]}}